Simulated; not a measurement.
{"formula": "NH4Ge3O4(BO4)", "space_group": "P-1", "property": "effective masses", "method": {"name": "r²SCAN without spin–orbit coupling or phonons, as the bare bands' conductivity masses, averaged over each edge's carriers at 300 K", "program": "The DFT code and BoltzTraP2 26.3.1", "known_error": "We have no test on bands as narrow as its holes', whose masses depend strongly on the functional, and whose real carriers often hop as small polarons, while in our tests the electrons' masses of 12 semiconductors were 8% off HSE06's."}, "notes": ["A carrier's mass is the harmonic mean over directions.", "The distance to the next band is the least at one k-point, among the states within 0.1 eV of the edge.", "A density-of-states mass gives the effective density of states at 300 K, and can lie under the conductivity mass where a band isn't parabolic.", "Values are capped at 50 mₑ. A heavier mass is only rough, and the interpolation's noise can make it far too light.", "Coordinates of k are in the reciprocal axes of the conventional cell.", "The remaining notes are on the crystal's structure and ground state.", "The gap in r²SCAN is typically 20 to 30% too narrow, by our tests."], "values": {"electron_mass_mₑ": 0.51, "electron_masses_by_direction_mₑ": {"at 22° from the normal to the bc plane": 0.47, "at 7° from [011]": 0.52, "at 11° from [11−1]": 0.54}, "electron_density_of_states_mass_mₑ": 0.5, "effective_density_of_conduction_states_at_300_K_per_cm3": 8.8e+18, "conduction_bottom_at": "Γ", "distance_to_the_next_conduction_band_eV": 1.94, "hole_mass_mₑ": 24, "hole_masses_by_direction_mₑ": {"at 7° from the normal to the ab plane": 13, "at 6° from [110]": 31, "at 5° from [1−10]": "over 50"}, "hole_density_of_states_mass_mₑ": 16, "effective_density_of_valence_states_at_300_K_per_cm3": 1.6e+21, "valence_top_at": "zone-boundary point k = (0.5, 0, 0)", "distance_to_the_next_valence_band_eV": 0.02}, "structure": {"cell": {"a": 7.08, "b": 7.409, "c": 7.672, "alpha": 101.88, "beta": 103.1, "gamma": 105.56}, "sites": [["N", "2i", 0.1933, 0.3372, 0.3302], ["H", "2i", 0.036, 0.2681, 0.289], ["H", "2i", 0.2482, 0.3138, 0.2174], ["H", "2i", 0.2251, 0.4848, 0.3892], ["H", "2i", 0.2605, 0.2769, 0.4246], ["Ge", "2i", 0.2251, 0.215, 0.8007], ["Ge", "2i", 0.2478, 0.8446, 0.2657], ["Ge", "2i", 0.3415, 0.6668, 0.897], ["B", "2i", 0.3426, 0.8977, 0.6442], ["O", "2i", 0.019, 0.8942, 0.1845], ["O", "2i", 0.2418, 0.4327, 0.7372], ["O", "2i", 0.2476, 0.6503, 0.0874], ["O", "2i", 0.2504, 0.8178, 0.7798], ["O", "2i", 0.2547, 0.7523, 0.458], ["O", "2i", 0.2891, 0.0746, 0.629], ["O", "2i", 0.3897, 0.2765, 0.0294], ["O", "2i", 0.4361, 0.0604, 0.2916]], "relaxed_in": "r²SCAN", "starting_structure": "a measured one from the Crystallography Open Database"}, "ground_state": {"method": "r²SCAN", "program": "dft", "energy_above_hull_meV_per_atom": 7, "magnetic_order": "none"}, "notes_on_the_results": {"notes": ["Holes, whose edge lies at the zone-boundary point k = (0.5, 0, 0): 12.8 mₑ at 7° from the normal to the ab plane, 30.6 at 6° from [110] and 82 at 5° from [1−10], with a harmonic mean of 24.4. Their density-of-states mass, with all bands and valleys, is 15.8 mₑ. At the edge's own wavevector, the next band lies 0.16 eV lower. Among the states within 0.1 eV of the edge, that vertical distance falls to about 0.02 eV."]}, "run_times": {"this_property": ["r²SCAN single point with band energies, 6 runs (34 atoms, 36 k-points): from 8 s (bands at 1 k-point) to 32 s (bands at 320 k-points) on 16 vCPUs (AMD EPYC), summing to 2.3 min.", "BoltzTraP2, band interpolation and Boltzmann transport (34 atoms, 5 bands, 472 irreducible k-points): 7 s on 4 vCPUs (AMD EPYC).", "Together these used 37 vCPU-minutes."]}}